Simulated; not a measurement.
{"formula": "RhPd3Sn4", "space_group": "Pm", "property": "relaxed structure and formation energy", "method": {"name": "r²SCAN", "program": "dft", "known_error": "On alloys and other crystals with few anions or none in our tests, it missed measured formation enthalpies by 0.05 eV per atom and volumes by 1.5% on average. Its competing phases and elements may have used any of our builds. Put on one zero, their energies agreed within 0.13 meV per atom in nine of ten, but about one magnetic run in fifty ended in another state."}, "notes": ["A learned potential took the relaxation's first steps, and DFT finished it. No distortion of lower symmetry was looked for, except any that an order of spins or orbitals brings, so the crystal may be unstable against one.", "The values with spin–orbit coupling rest on a further run, with no atom moved. All the others leave it out.", "The hull is built from a list of measured and predicted phases of these elements, in the same method. Most of those were relaxed by a learned potential and then loosely by DFT, which in a few left the potential's cell as it was.", "In our tests the cohesive energies of 22 transition metals missed by 0.4 eV per atom on average, and a compound carries its elements' errors in proportion.", "The states at the Fermi level are averaged over about 0.1 eV.", "A label such as Pd1 counts that element's sites, in the structure's order.", "The formation energy is relative to fcc Rh, fcc Pd (ferromagnetic in r²SCAN, unlike the real metal; the moments lower that metal by about 10 meV per Pd atom) and grey Sn.", "Our list of phases has no other structure of this formula, so none was compared.", "r²SCAN puts grey tin, the reference for Sn, about 0.1 eV per atom too far below white tin, the metal (against the real difference in Mehl et al., arXiv:2010.07168). So a metal's formation energy can be about 0.1 eV too high for each Sn atom, as our fit to measured intermetallics also finds, with a wide scatter. That changes its energy above the hull only where elemental Sn is a competing phase."], "values": {"formation_energy_eV_per_atom": -0.512, "energy_above_hull_meV_per_atom": 0, "cohesive_energy_eV_per_atom": 4.36, "band_gap_eV": 0.0, "states_at_fermi_level_per_eV_per_atom": 0.25, "unenhanced_sommerfeld_coefficient_mJ_per_K2_per_mol_of_atoms": 0.6, "density_g_per_cm3": 9.72, "volume_Å3_per_atom": 19.15, "magnetic_order": "none", "formation_energy_with_spin_orbit_eV_per_atom": -0.506, "band_gap_with_spin_orbit_eV": 0.0, "states_at_fermi_level_with_spin_orbit_per_eV_per_atom": 0.25, "dimensions_of_bonding": 3, "is_polar": true, "nearest_neighbours_Å": {"Rh–Sn": 2.62, "Pd–Sn": 2.64}, "neighbours": {"Rh": "6 Sn at 2.62 to 2.78 Å and 4 Pd (1 at 3.13, 2 at 3.16 and 1 at 3.17 Å)", "Pd1 and Pd2": "6 Sn at 2.64 to 2.82 Å, 2 Rh at 3.13 to 3.17 Å and 2 Pd at 3.14 to 3.16 Å", "Pd3": "6 Sn at 2.69 to 2.87 Å and 4 Pd (1 at 3.14, 1 at 3.15 and 2 at 3.16 Å)", "Sn1 and Sn2": "1 Rh at 2.62 to 2.78 Å, 5 Pd at 2.64 to 2.80 Å and 2 Sn at 3.20 to 3.29 Å", "Sn3 and Sn4": "2 Rh at 2.66 to 2.70 Å, 4 Pd at 2.64 to 2.87 Å and 2 Sn at 3.20 to 3.29 Å"}, "shortest_distances_of_other_pairs_Å": {"Rh–Rh": 3.83}, "lowest_mixture_of_other_formulas": [{"formula": "PdSn", "space_group": "Pnma", "share_of_atoms": 0.5, "formation_energy_eV_per_atom": -0.503, "structure_is_from": "the Materials Project"}, {"formula": "RhPdSn2", "space_group": "Pmc2_1", "share_of_atoms": 0.5, "formation_energy_eV_per_atom": -0.511, "structure_is_by_analogy": true}], "energy_above_that_mixture_meV_per_atom": -5}, "structure": {"cell": {"a": 6.115, "b": 3.832, "c": 6.537, "beta": 90.09}, "sites": [["Rh", "1a", 0, 0, 0], ["Pd", "1a", 0.4963, 0, 0.1167], ["Pd", "1b", 0.0137, 0.5, 0.6149], ["Pd", "1b", 0.5125, 0.5, 0.5003], ["Sn", "1a", 0.3115, 0, 0.7253], ["Sn", "1a", 0.8169, 0, 0.3884], ["Sn", "1b", 0.1936, 0.5, 0.2172], ["Sn", "1b", 0.7081, 0.5, 0.8991]], "relaxed_in": "r²SCAN", "before_relaxation": {"source": "a guess, made by putting other elements into another crystal's structure, and relaxing or resizing it with learned potentials", "space_group": "Pm", "cell": {"a": 6.098, "b": 3.907, "c": 6.43, "beta": 90.08}, "sites": [["Rh", "1a", 0, 0, 0], ["Pd", "1a", 0.4983, 0, 0.1194], ["Pd", "1b", 0.018, 0.5, 0.6167], ["Pd", "1b", 0.5175, 0.5, 0.5003], ["Sn", "1a", 0.3152, 0, 0.7206], ["Sn", "1a", 0.8233, 0, 0.3946], ["Sn", "1b", 0.1948, 0.5, 0.2129], ["Sn", "1b", 0.709, 0.5, 0.9051]]}}, "notes_on_the_results": {"notes": ["The relaxed crystal is itself among the listed phases, one built by analogy with a form of RhPd₃Ge₄.", "No lower state came from starting with parallel or opposed spins."]}, "run_times": {"relaxation_and_ground_state": ["The learned potential PET-MAD, first guess at the structure, which DFT may not use (8 atoms): 15 s on 4 vCPUs (AMD EPYC).", "r²SCAN single point, 8 runs (8 atoms): from 15 s (60 k-points, spin-polarised) to 30 s (216 k-points, spin-polarised, light settings) on 4 vCPUs (AMD EPYC), summing to 2.9 min.", "r²SCAN single point, 5 runs: from 15 s (8 atoms, 560 k-points) to 28 s (16 atoms, 112 k-points, spin-polarised, light settings) on 16 vCPUs (AMD EPYC), summing to 1.9 min.", "r²SCAN relaxation, 2 runs (8 atoms): 19 s (240 k-points, 8 steps) and 25 s (560 k-points, 6 steps) on 16 vCPUs (AMD EPYC).", "r²SCAN single point with band energies (8 atoms, 288 k-points, bands at 400 k-points): 21 s on 16 vCPUs (AMD EPYC).", "r²SCAN single point with density of states (8 atoms, 128 k-points, 1,024-point k-mesh for the density of states): 15 s on 16 vCPUs (AMD EPYC).", "r²SCAN+SOC single point with density of states (8 atoms, 128 k-points, 1,024-point k-mesh for the density of states): 49 s on 16 vCPUs (AMD EPYC).", "Together these used 78 vCPU-minutes."]}}